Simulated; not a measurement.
{"formula": "CaCo2SiC", "space_group": "Cmcm", "property": "electric field gradients and quadrupole couplings", "method": {"name": "r²SCAN", "program": "dft", "known_error": "In our tests on 74 crystals, 83 quadrupole couplings of various elements lay typically 10% from the measured ones, and within 25% four times in five, though small ones can be far off."}, "notes": ["The gradients are for atoms at rest. Vzz is the tensor's principal value of largest size. A coupling is the size of eQVzz/h, for the isotope's tabulated quadrupole moment Q (Stone, IAEA, INDC(NDS)-0833, 2021).", "The remaining notes are on the crystal's structure and ground state.", "r²SCAN puts the magnetic metals Cr, Fe and Co too low in energy beside many of their compounds, so one that has been made can seem unstable, most of all where that element is among its competing phases."], "caution": "Some of these results are doubtful; see the notes after them.", "structure": {"cell": {"a": 3.779, "b": 10.275, "c": 6.653}, "sites": [["Ca", "4c", 0, 0.4484, 0.25], ["Co", "8f", 0, 0.1634, 0.0584], ["Si", "4c", 0, 0.7282, 0.25], ["C", "4a", 0, 0, 0]], "relaxed_in": "r²SCAN", "starting_structure": "a calculated one from the Alexandria database"}, "values": {"sites": {"Ca": {"Vzz_1e21_V_per_m2": -1.34, "asymmetry": 0.23, "isotope": "43Ca", "quadrupole_coupling_size_MHz": 1.32, "highest_NQR_line_MHz": 0.281}, "Co": {"Vzz_1e21_V_per_m2": 5.97, "asymmetry": 0.56, "Vzz_axis": "towards a neighbouring C", "isotope": "59Co", "quadrupole_coupling_size_MHz": 60.7, "highest_NQR_line_MHz": 12.6}, "Si": {"Vzz_1e21_V_per_m2": 2.82, "asymmetry": 0.19}, "C": {"Vzz_1e21_V_per_m2": -3.15, "asymmetry": 0.39}}}, "ground_state": {"method": "r²SCAN", "program": "dft", "energy_above_hull_meV_per_atom": 57, "magnetic_order": "none"}, "notes_on_the_results": {"notes": ["By Löwdin's projections, Co's d orbitals hold 7.88 electrons, and dxy + dx²−y² − (dxz + dyz)/2 − dz² is +0.37, with z along the axis of Vzz. These counts move charge from anions to cations, so they compare only between sites with like neighbours, and to about 0.03 electron. A positive imbalance makes Vzz more positive, but uneven p orbitals, which aren't counted, often outweigh it.", "At Ca, Si and C, a coarser mesh of k-points may change the gradient by up to a quarter, or by 0.04 × 10²¹ V/m² where it is small."]}, "run_times": {"this_property": ["r²SCAN single point with electric field gradients, 2 runs (10 atoms): 13 s (1,470 k-points) and 24 s (3,072 k-points) on 16 vCPUs (AMD EPYC).", "r²SCAN single point (10 atoms, 750 k-points): 43 s on 4 vCPUs (AMD EPYC).", "Together these used 13 vCPU-minutes."]}}